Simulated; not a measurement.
{"formula": "K2Ba2US6", "space_group": "C2/m", "property": "Bader charges", "method": {"name": "r²SCAN+rVV10, with Bader's analysis of the density", "program": "our DFT code", "known_error": "In our tests on over 100 crystals, our DFT code's and VASP's mean charges of an element differed by 0.01 e in the median, and by about 0.3 e at most, in perchlorates, where our DFT code's match a calculation with all the electrons."}, "notes": ["A Bader charge is not an oxidation state: in a salt it's usually smaller, and in an alloy it also counts how the atoms share the space.", "Our own script averages the atoms' charges, and gives any maximum of the density on a bond between two like atoms of a non-metal or metalloid to those atoms.", "The values leave out spin–orbit coupling.", "The remaining notes are on the crystal's structure and ground state.", "The gap in r²SCAN+rVV10 is typically 20 to 30% too narrow, by our tests.", "With spin–orbit coupling a gap in r²SCAN+rVV10 is usually too narrow, so it needn't be nearer the real one than the gap without."], "structure": {"cell": {"a": 7.754, "b": 12.764, "c": 7.568, "beta": 109.88}, "sites": [["K", "4g", 0, 0.1766, 0], ["Ba", "4h", 0, 0.3388, 0.5], ["U", "2c", 0, 0, 0.5], ["S", "4i", 0.198, 0, 0.2905], ["S", "8j", 0.2087, 0.1434, 0.7061]], "relaxed_in": "r²SCAN+rVV10", "starting_structure": "a calculated one from the Alexandria database"}, "values": {"mean_charges_e": {"K": 0.82, "Ba": 1.47, "U": 2.21, "S": -1.13}, "mean_basin_volumes_Å3": {"K": 22.6, "Ba": 27.9, "U": 17.5, "S": 36.4}}, "ground_state": {"method": "r²SCAN+rVV10", "program": "our DFT code", "energy_above_hull_meV_per_atom": 104, "magnetic_order": "none"}, "notes_on_the_results": {"notes": ["The basins leave out 4% of the cell, where the density is under 0.001 electrons per bohr³."]}, "run_times": {"this_property": ["Our DFT code, r²SCAN+rVV10 single point with Bader charges (11 atoms, 5×5×5 k-mesh): 24 s on 16 vCPUs (Intel Xeon)."]}}